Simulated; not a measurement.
{"formula": "Cd2GeSiAs4", "space_group": "I-4", "property": "point defect", "of": {"defect": "interstitial H"}, "method": {"name": "HSE06 supercell at one k-point, with the atoms held where r²SCAN+rVV10 left them after a search in PBEsol, and corrected for its size", "program": "VASP 6.6.1, with our DFT code for the band gap and the permittivities, our DFT code for the step to the valence-band top, and pydefect 0.10.1 for the correction", "known_error": "Hydrogen's levels were 0.09 eV from measured ones on average in eight semiconductors. Any check of this hybrid's levels against measurement, here or in the notes, used r²SCAN's step from the supercell's highest filled level to the valence-band top. None was repeated with the hybrid's own step, which is used here. That step is calculated in our DFT code, and is taken to be the same in VASP."}, "notes": ["Charges from +1 to −1 were calculated, in a supercell of 48 atoms whose images lie 10.9 Å apart. There, at one mean-value k-point, away from Γ, VASP relaxed ten defect structures with PBEsol, and then, with r²SCAN+rVV10, the best at each charge that the defect held. A relaxation stops, often at its first step in the second functional, once it is predicted to gain under 4 meV more in the first or 8 meV in the second, and that gain is counted. One that runs out of steps may have up to 50 meV left. The size correction (after Kumagai and Oba) uses a static permittivity of 14.9 to 15.0 by axis.", "Only its likeliest places were calculated, so a lower one may have been missed. Only the nearest neighbours are listed, so longer bonds may be left out."], "caution": "The crystal's structure or ground state is in some doubt; see the notes after the results.", "values": {"host_band_gap_eV": 1.01, "stable_charges": [1, -1], "transition_levels": [{"charges": "+1/-1", "above_valence_band_eV": 0.81, "below_conduction_band_eV": 0.2}]}, "structure": {"cell": {"a": 5.927, "c": 11.061}, "sites": [["Cd", "2a", 0, 0, 0], ["Cd", "2c", 0, 0.5, 0.25], ["Ge", "2b", 0, 0, 0.5], ["Si", "2d", 0, 0.5, 0.75], ["As", "8g", 0.2158, 0.2557, 0.6278]], "relaxed_in": "r²SCAN+rVV10", "starting_structure": "a calculated one from the Open Quantum Materials Database"}, "ground_state": {"method": "r²SCAN+rVV10", "program": "our DFT code", "energy_above_hull_meV_per_atom": 0, "magnetic_order": "none"}, "notes_on_the_results": {"notes": ["VASP then ran HSE06 on three of the defect's structures and on the perfect cell, with the atoms held. Those are the states that were stable in r²SCAN or might become so, and the hybrid hasn't tested any other charge. The valence-band top is the perfect cell's highest level, moved by HSE06's own step from its k-point to the true top, and the gap of 1.0 eV is HSE06's by our DFT code. The step from the perfect cell's highest filled level to the valence-band top is 0.45 eV, by two HSE06 runs in our DFT code on r²SCAN+rVV10's structures: the perfect supercell at its one k-point, and the crystal's own cell on a k-mesh. Having only one k-point shifts that level, usually downwards through the exact exchange, and counting the step from it cancels that error.", "As the Fermi level rises through the gap, the defect's charge goes from +1 to −1. (+1/−1) lies 0.81 eV above the valence-band top and 0.20 eV below the conduction-band bottom. It takes more than one electron at once (negative U), and there the charge 0 lies 0.19 eV higher by a hydrogen-like estimate.", "Counting from the valence-band top, the study from r²SCAN+rVV10's energies, in the same gap, has (+1/−1) at 0.70 eV.", "At a charge of +1, it has 1 As at 1.53 Å. At a charge of −1, it has 1 Si at 1.51 Å, and one Si atom has moved 0.7 Å towards it.", "The remaining notes are on the crystal's structure and ground state.", "At its size, the gap in r²SCAN+rVV10 is typically 20 to 40% too narrow, by our tests, and can be under half the real one."]}, "run_times": {"this_property": ["Our DFT code, r²SCAN single point, 2 runs (8 atoms): 8 s (4×4×4 k-mesh) and 16 s (200 k-points) on 4 vCPUs (AMD EPYC).", "Our DFT code, r²SCAN single point with band energies, 3 runs (8 atoms): from 13 s (128 k-points, bands at 3 k-points) to 30 s (128 k-points, bands at 97 k-points) on 4 vCPUs (AMD EPYC), summing to 56 s.", "Our DFT code, HSE06 single point with band energies (8 atoms, 75 k-points, bands at 2 k-points): 71 s on 16 vCPUs (AMD EPYC).", "Our DFT code, r²SCAN DFPT Γ-point phonons, permittivity and Born charges with their ground state (8 atoms, 200 k-points, further k-points of its own for the field's response): 2.4 min on 16 vCPUs (AMD EPYC).", "pydefect, finite-size charge corrections, 12 runs: 2 to 4 s each on 4 vCPUs (AMD EPYC), summing to 35 s.", "Our DFT code, HSE06 single point of the perfect supercell for the step to the valence-band top (48 atoms, 1 k-point): 31 s on 16 vCPUs (Intel Xeon).", "Our DFT code, HSE06 single point with band edges for the step to the valence-band top (8 atoms, 125 k-points): 32 s on 16 vCPUs (Intel Xeon).", "Its runs, timed or not, include those on the perfect crystal, and the semilocal search for the defect's structures."]}}